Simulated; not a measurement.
{"formula": "CaNiPdSi2", "space_group": "I-4m2", "property": "plasma frequency and Fermi velocity", "method": {"name": "r²SCAN", "program": "The DFT code and BoltzTraP2 26.3.1", "known_error": "In our tests on 28 metals, its plasma frequencies missed the measured ones by 13% in the median and were mostly too high, most of all in the magnets Fe and FeSn, at 1.7 and 2.6 times the measured."}, "notes": ["BoltzTraP2 interpolated the bands from 556 irreducible k-points. The sums over the Fermi surface are at 300 K, without spin–orbit coupling. The plasma frequency is Drude's, unscreened. All electrons are taken to have one mean free path λ, which isn't calculated. Correlations that make electrons heavier are left out."], "values": {"plasma_frequency_eV": 5.22, "rms_fermi_velocity_1e5_m_per_s": 5.64, "resistivity_times_mean_free_path_1e-16_ohm_m2": 10.5, "lowest_plasma_frequency_eV": 5.21, "highest_plasma_frequency_eV": 5.25, "resistivity_times_mean_free_path_along_best_axis_1e-16_ohm_m2": 9.88, "resistivity_times_mean_free_path_along_worst_axis_1e-16_ohm_m2": 12.1}, "structure": {"cell": {"a": 4.072, "c": 9.826}, "sites": [["Ca", "2a", 0, 0, 0], ["Ni", "2c", 0, 0.5, 0.25], ["Pd", "2d", 0, 0.5, 0.75], ["Si", "4e", 0, 0, 0.3757]], "relaxed_in": "r²SCAN", "starting_structure": "a calculated one from the Open Quantum Materials Database"}, "ground_state": {"method": "r²SCAN", "program": "dft", "energy_above_hull_meV_per_atom": 30, "magnetic_order": "none"}, "notes_on_the_results": {"notes": ["The plasma frequency is 5.21 eV in the ab plane and 5.25 along c, with a root mean square of 5.22. On their own k-mesh, these sums have 0.53 states per eV and atom at the Fermi level.", "The resistivity times λ is 9.88 × 10⁻¹⁶ Ω m² in the ab plane and 12.1 along c, with a harmonic mean of 10.5."]}, "run_times": {"this_property": ["r²SCAN single point with band energies, 4 runs (5 atoms, 512 k-points): from 12 s (bands at 89 k-points) to 27 s (bands at 320 k-points) on 4 vCPUs (AMD EPYC), summing to 78 s.", "r²SCAN single point with band energies (5 atoms, 512 k-points, bands at 556 k-points): 10 s on 16 vCPUs (AMD EPYC).", "BoltzTraP2, band interpolation and Boltzmann transport, 3 runs (5 atoms, 4 bands): from 5 s (89 irreducible k-points) to 7 s (556 irreducible k-points) on 4 vCPUs (AMD EPYC), summing to 19 s.", "Together these used 9.1 vCPU-minutes."]}}